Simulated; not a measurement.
{"series": "dissociative adsorption, as the crystal changes (reaction: C₃H₈(g) → CH(CH₃)₂* + H*; face: (10-10); cover of the other sites: none; site: two top atoms that face each other across a trough)", "what_changes": "the crystal", "about": "These values are gathered from the members' own records, and the series may have further members that aren't given here. A pair of members is compared in the methods that have both. The methods disagree on it if two put it in opposite orders, each by more than any stated margin, and it's otherwise too close to tell if one is within that margin. Signs are counted likewise. A percentage is null where the mean size is within the margin. Agreement between methods doesn't show that they're right.", "quantities": [{"quantity": "the barrier from the lowest earlier minimum on the surface to the saddle, in eV", "methods_and_checks": ["Plane-wave PAW DFT on slabs in the DFT code, with no zero-point terms. A learned potential proposed the structures, r²SCAN+rVV10 converged them, and any other method is a single point on those. This sort of step missed our check against measurements. Against 3 measured activation energies of hydrides' and HCl's sticking on Si(001) and Ge(001), with zero-point terms added and the lowest of our mechanisms for each, r²SCAN+rVV10 was off by 0.33 eV on average (98% of their mean size), and too low in each. On the same structures the error was 0.26 eV (77%) in HSE06-D3(BJ), 0.21 eV (62%) in rev-vdW-DF2, 0.19 eV (57%) in RPBE. An apparent activation energy of sticking is only a rough measure of the saddle's energy from the gas. RPBE has no dispersion term, so can put a state that dispersion binds, as it does a large adsorbed molecule, far too high. The methods' agreement is therefore also counted without it."], "members": [{"member": "GaN, at two top atoms that face each other across a trough (bare Ga and bare N)", "r²SCAN+rVV10": 0.81, "HSE06-D3(BJ)": 0.83, "rev-vdW-DF2": 0.79, "RPBE": 1.03, "ωB97M-V": 0.96}, {"member": "InN, at two top atoms that face each other across a trough (bare In and bare N)", "r²SCAN+rVV10": 0.8, "HSE06-D3(BJ)": 0.84, "rev-vdW-DF2": 0.79, "RPBE": 0.98}], "agreement": {"margin": 0.03, "all methods but RPBE": {"on_each_member's_sign": {"agree": 2, "disagree": 0}, "on_each_pair's_order": {"agree": 0, "disagree": 0, "too_close_to_tell": 1}}, "all methods": {"on_each_member's_sign": {"agree": 2, "disagree": 0}, "on_each_pair's_order": {"agree": 0, "disagree": 0, "too_close_to_tell": 1}}, "HSE06-D3(BJ) against r²SCAN+rVV10": {"on_each_member's_sign": {"agree": 2, "disagree": 0}, "on_each_pair's_order": {"agree": 0, "disagree": 0, "too_close_to_tell": 1}, "mean_difference": 0.03, "mean_absolute_difference_as_percent_of_the_mean_size": 3.7, "mean_absolute_difference_in_changes_between_members_as_percent_of_their_mean_size": null}, "rev-vdW-DF2 against r²SCAN+rVV10": {"on_each_member's_sign": {"agree": 2, "disagree": 0}, "on_each_pair's_order": {"agree": 0, "disagree": 0, "too_close_to_tell": 1}, "mean_difference": -0.015, "mean_absolute_difference_as_percent_of_the_mean_size": 1.9, "mean_absolute_difference_in_changes_between_members_as_percent_of_their_mean_size": null}, "RPBE against r²SCAN+rVV10": {"on_each_member's_sign": {"agree": 2, "disagree": 0}, "on_each_pair's_order": {"agree": 0, "disagree": 0, "too_close_to_tell": 1}, "mean_difference": 0.2, "mean_absolute_difference_as_percent_of_the_mean_size": 24.8, "mean_absolute_difference_in_changes_between_members_as_percent_of_their_mean_size": null}}}, {"quantity": "the largest rise on the whole way from the reactants to the products, any desorption included, in eV", "methods_and_checks": ["Plane-wave PAW DFT on slabs in the DFT code, with no zero-point terms. A learned potential proposed the structures, r²SCAN+rVV10 converged them, and any other method is a single point on those. This sort of step missed our check against measurements. Against 3 measured activation energies of hydrides' and HCl's sticking on Si(001) and Ge(001), with zero-point terms added and the lowest of our mechanisms for each, r²SCAN+rVV10 was off by 0.33 eV on average (98% of their mean size), and too low in each. On the same structures the error was 0.26 eV (77%) in HSE06-D3(BJ), 0.21 eV (62%) in rev-vdW-DF2, 0.19 eV (57%) in RPBE. An apparent activation energy of sticking is only a rough measure of the saddle's energy from the gas. RPBE has no dispersion term, so can put a state that dispersion binds, as it does a large adsorbed molecule, far too high. The methods' agreement is therefore also counted without it."], "members": [{"member": "GaN, at two top atoms that face each other across a trough (bare Ga and bare N)", "r²SCAN+rVV10": 0.81, "HSE06-D3(BJ)": 0.83, "rev-vdW-DF2": 0.79, "RPBE": 1.23, "ωB97M-V": 0.96}, {"member": "InN, at two top atoms that face each other across a trough (bare In and bare N)", "r²SCAN+rVV10": 0.8, "HSE06-D3(BJ)": 0.84, "rev-vdW-DF2": 0.79, "RPBE": 1.2}], "agreement": {"margin": 0.03, "all methods but RPBE": {"on_each_member's_sign": {"agree": 2, "disagree": 0}, "on_each_pair's_order": {"agree": 0, "disagree": 0, "too_close_to_tell": 1}}, "all methods": {"on_each_member's_sign": {"agree": 2, "disagree": 0}, "on_each_pair's_order": {"agree": 0, "disagree": 0, "too_close_to_tell": 1}}, "HSE06-D3(BJ) against r²SCAN+rVV10": {"on_each_member's_sign": {"agree": 2, "disagree": 0}, "on_each_pair's_order": {"agree": 0, "disagree": 0, "too_close_to_tell": 1}, "mean_difference": 0.03, "mean_absolute_difference_as_percent_of_the_mean_size": 3.7, "mean_absolute_difference_in_changes_between_members_as_percent_of_their_mean_size": null}, "rev-vdW-DF2 against r²SCAN+rVV10": {"on_each_member's_sign": {"agree": 2, "disagree": 0}, "on_each_pair's_order": {"agree": 0, "disagree": 0, "too_close_to_tell": 1}, "mean_difference": -0.015, "mean_absolute_difference_as_percent_of_the_mean_size": 1.9, "mean_absolute_difference_in_changes_between_members_as_percent_of_their_mean_size": null}, "RPBE against r²SCAN+rVV10": {"on_each_member's_sign": {"agree": 2, "disagree": 0}, "on_each_pair's_order": {"agree": 0, "disagree": 0, "too_close_to_tell": 1}, "mean_difference": 0.41, "mean_absolute_difference_as_percent_of_the_mean_size": 50.9, "mean_absolute_difference_in_changes_between_members_as_percent_of_their_mean_size": null}}}, {"quantity": "the saddle's energy from the gas, in eV", "methods_and_checks": ["Plane-wave PAW DFT on slabs in the DFT code, with no zero-point terms. A learned potential proposed the structures, r²SCAN+rVV10 converged them, and any other method is a single point on those. This sort of step missed our check against measurements. Against 3 measured activation energies of hydrides' and HCl's sticking on Si(001) and Ge(001), with zero-point terms added and the lowest of our mechanisms for each, r²SCAN+rVV10 was off by 0.33 eV on average (98% of their mean size), and too low in each. On the same structures the error was 0.26 eV (77%) in HSE06-D3(BJ), 0.21 eV (62%) in rev-vdW-DF2, 0.19 eV (57%) in RPBE. An apparent activation energy of sticking is only a rough measure of the saddle's energy from the gas. RPBE has no dispersion term, so can put a state that dispersion binds, as it does a large adsorbed molecule, far too high. The methods' agreement is therefore also counted without it."], "members": [{"member": "GaN, at two top atoms that face each other across a trough (bare Ga and bare N)", "r²SCAN+rVV10": 0.31, "HSE06-D3(BJ)": 0.28, "rev-vdW-DF2": 0.39, "RPBE": 1.23, "ωB97M-V": 0.44}, {"member": "InN, at two top atoms that face each other across a trough (bare In and bare N)", "r²SCAN+rVV10": 0.3, "HSE06-D3(BJ)": 0.3, "rev-vdW-DF2": 0.42, "RPBE": 1.2}], "agreement": {"margin": 0.03, "all methods but RPBE": {"on_each_member's_sign": {"agree": 2, "disagree": 0}, "on_each_pair's_order": {"agree": 0, "disagree": 0, "too_close_to_tell": 1}}, "all methods": {"on_each_member's_sign": {"agree": 2, "disagree": 0}, "on_each_pair's_order": {"agree": 0, "disagree": 0, "too_close_to_tell": 1}}, "HSE06-D3(BJ) against r²SCAN+rVV10": {"on_each_member's_sign": {"agree": 2, "disagree": 0}, "on_each_pair's_order": {"agree": 0, "disagree": 0, "too_close_to_tell": 1}, "mean_difference": -0.015, "mean_absolute_difference_as_percent_of_the_mean_size": 4.9, "mean_absolute_difference_in_changes_between_members_as_percent_of_their_mean_size": null}, "rev-vdW-DF2 against r²SCAN+rVV10": {"on_each_member's_sign": {"agree": 2, "disagree": 0}, "on_each_pair's_order": {"agree": 0, "disagree": 0, "too_close_to_tell": 1}, "mean_difference": 0.1, "mean_absolute_difference_as_percent_of_the_mean_size": 32.8, "mean_absolute_difference_in_changes_between_members_as_percent_of_their_mean_size": null}, "RPBE against r²SCAN+rVV10": {"on_each_member's_sign": {"agree": 2, "disagree": 0}, "on_each_pair's_order": {"agree": 0, "disagree": 0, "too_close_to_tell": 1}, "mean_difference": 0.91, "mean_absolute_difference_as_percent_of_the_mean_size": 298.4, "mean_absolute_difference_in_changes_between_members_as_percent_of_their_mean_size": null}}}, {"quantity": "the adsorption energy, in eV", "methods_and_checks": ["Plane-wave PAW DFT on slabs in the DFT code, with no zero-point terms. A learned potential proposed the structures, r²SCAN+rVV10 converged them, and any other method is a single point on those. This sort of step missed our check against measurements. Against 3 measured activation energies of hydrides' and HCl's sticking on Si(001) and Ge(001), with zero-point terms added and the lowest of our mechanisms for each, r²SCAN+rVV10 was off by 0.33 eV on average (98% of their mean size), and too low in each. On the same structures the error was 0.26 eV (77%) in HSE06-D3(BJ), 0.21 eV (62%) in rev-vdW-DF2, 0.19 eV (57%) in RPBE. An apparent activation energy of sticking is only a rough measure of the saddle's energy from the gas. RPBE has no dispersion term, so can put a state that dispersion binds, as it does a large adsorbed molecule, far too high. The methods' agreement is therefore also counted without it."], "members": [{"member": "GaN, at two top atoms that face each other across a trough (bare Ga and bare N)", "r²SCAN+rVV10": -0.51, "HSE06-D3(BJ)": -0.54, "rev-vdW-DF2": -0.39, "RPBE": 0.2, "ωB97M-V": -0.53}, {"member": "InN, at two top atoms that face each other across a trough (bare In and bare N)", "r²SCAN+rVV10": -0.5, "HSE06-D3(BJ)": -0.54, "rev-vdW-DF2": -0.36, "RPBE": 0.22}], "agreement": {"margin": 0.03, "all methods but RPBE": {"on_each_member's_sign": {"agree": 2, "disagree": 0}, "on_each_pair's_order": {"agree": 0, "disagree": 0, "too_close_to_tell": 1}}, "all methods": {"on_each_member's_sign": {"agree": 0, "disagree": 2}, "on_each_pair's_order": {"agree": 0, "disagree": 0, "too_close_to_tell": 1}}, "HSE06-D3(BJ) against r²SCAN+rVV10": {"on_each_member's_sign": {"agree": 2, "disagree": 0}, "on_each_pair's_order": {"agree": 0, "disagree": 0, "too_close_to_tell": 1}, "mean_difference": -0.035, "mean_absolute_difference_as_percent_of_the_mean_size": 6.9, "mean_absolute_difference_in_changes_between_members_as_percent_of_their_mean_size": null}, "rev-vdW-DF2 against r²SCAN+rVV10": {"on_each_member's_sign": {"agree": 2, "disagree": 0}, "on_each_pair's_order": {"agree": 0, "disagree": 0, "too_close_to_tell": 1}, "mean_difference": 0.13, "mean_absolute_difference_as_percent_of_the_mean_size": 25.7, "mean_absolute_difference_in_changes_between_members_as_percent_of_their_mean_size": null}, "RPBE against r²SCAN+rVV10": {"on_each_member's_sign": {"agree": 0, "disagree": 2}, "on_each_pair's_order": {"agree": 0, "disagree": 0, "too_close_to_tell": 1}, "mean_difference": 0.715, "mean_absolute_difference_as_percent_of_the_mean_size": 141.6, "mean_absolute_difference_in_changes_between_members_as_percent_of_their_mean_size": null}}}, {"quantity": "the reaction energy, in eV", "methods_and_checks": ["Plane-wave PAW DFT on slabs in the DFT code, with no zero-point terms. A learned potential proposed the structures, r²SCAN+rVV10 converged them, and any other method is a single point on those. This sort of step missed our check against measurements. Against 3 measured activation energies of hydrides' and HCl's sticking on Si(001) and Ge(001), with zero-point terms added and the lowest of our mechanisms for each, r²SCAN+rVV10 was off by 0.33 eV on average (98% of their mean size), and too low in each. On the same structures the error was 0.26 eV (77%) in HSE06-D3(BJ), 0.21 eV (62%) in rev-vdW-DF2, 0.19 eV (57%) in RPBE. An apparent activation energy of sticking is only a rough measure of the saddle's energy from the gas. RPBE has no dispersion term, so can put a state that dispersion binds, as it does a large adsorbed molecule, far too high. The methods' agreement is therefore also counted without it."], "members": [{"member": "GaN, at two top atoms that face each other across a trough (bare Ga and bare N)", "r²SCAN+rVV10": -1.17, "HSE06-D3(BJ)": -1.27, "rev-vdW-DF2": -1.02, "RPBE": -0.3, "ωB97M-V": -1.26}, {"member": "InN, at two top atoms that face each other across a trough (bare In and bare N)", "r²SCAN+rVV10": -1.23, "HSE06-D3(BJ)": -1.33, "rev-vdW-DF2": -1.07, "RPBE": -0.41}], "agreement": {"margin": 0.03, "all methods but RPBE": {"on_each_member's_sign": {"agree": 2, "disagree": 0}, "on_each_pair's_order": {"agree": 1, "disagree": 0}}, "all methods": {"on_each_member's_sign": {"agree": 2, "disagree": 0}, "on_each_pair's_order": {"agree": 1, "disagree": 0}}, "HSE06-D3(BJ) against r²SCAN+rVV10": {"on_each_member's_sign": {"agree": 2, "disagree": 0}, "on_each_pair's_order": {"agree": 1, "disagree": 0}, "mean_difference": -0.1, "mean_absolute_difference_as_percent_of_the_mean_size": 8.3, "mean_absolute_difference_in_changes_between_members_as_percent_of_their_mean_size": 0.0}, "rev-vdW-DF2 against r²SCAN+rVV10": {"on_each_member's_sign": {"agree": 2, "disagree": 0}, "on_each_pair's_order": {"agree": 1, "disagree": 0}, "mean_difference": 0.155, "mean_absolute_difference_as_percent_of_the_mean_size": 12.9, "mean_absolute_difference_in_changes_between_members_as_percent_of_their_mean_size": 16.7}, "RPBE against r²SCAN+rVV10": {"on_each_member's_sign": {"agree": 2, "disagree": 0}, "on_each_pair's_order": {"agree": 1, "disagree": 0}, "mean_difference": 0.845, "mean_absolute_difference_as_percent_of_the_mean_size": 70.4, "mean_absolute_difference_in_changes_between_members_as_percent_of_their_mean_size": 83.3}}}]}